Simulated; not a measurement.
{"formula": "TaAu5", "space_group": "P4/mmm", "property": "band gap", "method": {"name": "HSE06, without phonons or spin–orbit coupling", "program": "dft", "known_error": "In our tests HSE06 closed several narrow gaps, of up to 0.3 eV, and an optical one of 0.75 eV. A zero can also be false where the real crystal has a lower symmetry."}, "values": {"band_gap_eV": 0.0, "band_gap_with_spin_orbit_eV": null}, "structure": {"cell": {"a": 2.942, "c": 12.117}, "sites": [["Ta", "1a", 0, 0, 0], ["Au", "1d", 0.5, 0.5, 0.5], ["Au", "2g", 0, 0, 0.3326], ["Au", "2h", 0.5, 0.5, 0.1608]], "relaxed_in": "r²SCAN", "starting_structure": "a calculated one from the Alexandria database"}, "ground_state": {"method": "r²SCAN", "program": "dft", "energy_above_hull_meV_per_atom": 4, "band_gap_eV": 0.0, "band_gap_with_spin_orbit_eV": 0.0, "magnetic_order": "none"}, "notes_on_the_results": {"notes": ["HSE06 with spin–orbit coupling wasn't run, since so plain a metal would have no gap with it either."]}, "run_times": {"this_property": ["HSE06 single point with band energies (6 atoms, 243 k-points, bands at 6 k-points): 59 s on 16 vCPUs (AMD EPYC)."]}}